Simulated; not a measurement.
{"formula": "Ce2SnH2", "space_group": "I4/mmm", "property": "electric field gradients and quadrupole couplings", "method": {"name": "r²SCAN", "program": "dft", "known_error": "In our tests on 74 crystals, none a known magnet or with a U, 83 quadrupole couplings lay typically 10% from the measured ones, but small ones can be far off, and in four salts with nearly degenerate d orbitals Fe's Mössbauer splittings were mostly 1.6 to 3 times too large."}, "notes": ["The gradients are for atoms at rest. Vzz is the tensor's principal value of largest size. A coupling is the size of eQVzz/h, for the isotope's tabulated quadrupole moment Q (Stone, IAEA, INDC(NDS)-0833, 2021).", "Spin–orbit coupling is left out, which can move the gradients at and beside Ce and Sn. In our tests it moved some heavy elements' by next to nothing, and Bi's in Bi₂Se₃ by over half.", "The gradients are those of the magnetic state, whose order, uneven filling of the orbitals or slight distortion can give a site a gradient or an asymmetry that the structure's symmetry forbids. Where it makes a site's atoms differ, the largest is given. An NQR line leaves out the hyperfine field of that order, which would split it.", "Our tests had no ²H.", "The remaining notes are on the crystal's structure and ground state.", "r²SCAN leaves the 4f electron of trivalent Ce at the Fermi level, which can make an insulator a metal. A partly filled 4f shell has several states in r²SCAN, and a calculation can end in one that is up to 0.1 eV per atom above the lowest.", "r²SCAN can give a metal moments that are too large, or that the real one lacks, and can choose the wrong order."], "caution": "Some of these results are doubtful; see the notes after them.", "values": {"sites": {"Ce": {"Vzz_1e21_V_per_m2": null}, "Sn": {"Vzz_1e21_V_per_m2": 6.74, "asymmetry": 0.0}, "H": {"Vzz_1e21_V_per_m2": -0.15, "asymmetry": 0.0, "Vzz_axis": "along c", "isotope": "2H", "quadrupole_coupling_size_MHz": 0.01, "highest_NQR_line_MHz": 0.008}}}, "structure": {"cell": {"a": 4.181, "c": 11.165}, "sites": [["Ce", "4e", 0, 0, 0.3492], ["Sn", "2a", 0, 0, 0], ["H", "4d", 0, 0.5, 0.25]], "relaxed_in": "r²SCAN", "starting_structure": "a calculated one from the Open Quantum Materials Database"}, "ground_state": {"method": "r²SCAN", "program": "dft", "energy_above_hull_meV_per_atom": 0, "magnetic_order": "antiferromagnetic"}, "notes_on_the_results": {"notes": ["In 10²¹ V/m², Vzz comes out as +12.0 (asymmetry 0.00) at Ce. That isn't given as a value, since the f shell may be partly filled, and this calculation can't be relied on for which of its orbitals are filled.", "At Sn, a coarser mesh of k-points may change the gradient by up to a quarter, or by 0.04 × 10²¹ V/m² where it is small."]}, "run_times": {"this_property": ["r²SCAN single point with electric field gradients, 2 runs (10 atoms, spin-polarised): 36 s (1,960 k-points) and 39 s (968 k-points) on 16 vCPUs (Intel Xeon)."]}}